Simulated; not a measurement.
{"material": "amorphous Si₈₇Zn₁₃ oxide", "family": "silicate glasses and oxynitrides", "design": {"base": "Si", "second": "Zn", "second_percent": 13, "third": null, "third_percent": 0, "fourth": null, "fourth_percent": 0, "nitrogen": 0}, "nominal_atomic_percent": {"O": 65.16, "Si": 30.31, "Zn": 4.53}, "method": "One cell of this glass, which learned potentials quenched from the melt and DFT then relaxed. One cell's values scatter about the glass's. Springs kept the hot anions from pairing. So fast a quench leaves more disorder than a real glass has, and the composition may really crystallise or unmix. VASP then calculated the cells in r²SCAN+rVV10 at one k-point, without spin. A cell counts as relaxed if no force is over 0.15 eV/Å. A learned potential proposes how the ions follow a strain or a field, and directions in which it slides are pinned. That can leave one cell's modulus a fifth too high. The moduli are Voigt's averages, an upper bound. Neighbours are counted within 1.32 times the cation's usual distance to its three nearest anions, and their means are over the cations. The mean bond length averages each kind of bond's median. The formation energy is from the elements' crystals and molecules, whose runs had their own cutoff and k-meshes, with no correction. The electrons' responses are plain r²SCAN's. The spectrum is of independent electrons on a finer mesh, with the empty bands raised by HSE06's shift. Tauc's line is fitted where α is 30,000 to 200,000 per cm, and no gap is given where it ends well below the cells' lowest transitions. The index is at 633 nm, from ε∞ in a finite field, with that spectrum's dispersion.", "check_against_measurements": {"summary": "Against measurements on dense films and bulk glasses of oxides and oxynitrides, this method's mean error, and its root-mean-square error in a change, were: density 1% low and 5% (45 cases); Young's modulus 18% low and 21% (29 cases); index 1% high and 3% (34 cases); dielectric constant κ 3% low and 37% (76 cases); Tauc gap 13% low and 23% (31 cases, and 1 with no value). Over amorphous materials of all sorts, they were 1% high and 2% for 50 bond lengths, and 1% high and 13% for 53 coordination numbers. No formation energy or thermal conductivity was compared.", "properties": {"density": {"bar": "met", "least_change_taken_as_resolved": "12%"}, "Young's modulus": {"bar": "missed, with an error in a change of 21% (23% among films), against a bar of 11% and 64% for predicting no change", "least_change_taken_as_resolved": "26%"}, "refractive index": {"bar": "missed, with an error in a change of 4.1% among films, against a bar of 3.5% and 19% for predicting no change", "least_change_taken_as_resolved": "7%"}, "dielectric constant κ": {"bar": "missed, with an error in a change of 37% (45% among films), against a bar of 15% and 90% for predicting no change", "least_change_taken_as_resolved": "45%"}, "Tauc gap": {"bar": "missed, with an error in a change of 23%, against a bar of 9% and 39% for predicting no change", "least_change_taken_as_resolved": "26%"}, "mean bond length": {"bar": "missed, with an error in a change of 2.7% among films, against a bar of 2% and 22% for predicting no change", "least_change_taken_as_resolved": "4%"}, "mean coordination number": {"bar": "missed, with an error in a change of 13% (15% among films), against a bar of 10% and 69% for predicting no change", "least_change_taken_as_resolved": "17%"}}}, "atoms_in_the_cell": {"O": 65, "Si": 30, "Zn": 5}, "density_g_per_cm3": 2.541, "youngs_modulus_gpa": 71.543, "mean_coordination": 3.943, "mean_bond_length_angstrom": 1.656, "formation_energy_ev_per_atom": -2.847, "bulk_modulus_gpa": 36.107, "shear_modulus_gpa": 30.58, "failures": [], "structure_from_the_learned_potential": {"cubic_cell_side_angstrom": 11.432, "positions_angstrom": {"O": [[7.478, 1.149, 1.017], [10.958, 1.608, 7.402], [10.376, 0.295, 5.228], [11.161, 4.599, 10.86], [4.261, 5.295, 4.351], [6.614, 6.214, 6.545], [2.432, 5.143, 6.398], [8.748, 8.121, 10.829], [1.626, 3.03, 7.804], [11.104, 9.623, 6.539], [4.653, 9.259, 0.294], [4.436, 6.391, 8.037], [7.636, 5.676, 10.793], [7.721, 0.078, 3.528], [3.15, 3.044, 5.002], [2.235, 8.569, 1.204], [11.16, 8.92, 0.613], [3.547, 10.558, 2.236], [7.602, 2.56, 3.248], [2.448, 6.941, 3.665], [7.587, 4.372, 4.972], [9.36, 10.163, 2.054], [9.278, 9.516, 4.572], [10.528, 9.057, 9.057], [11.285, 3.107, 1.62], [3.751, 5.671, 1.729], [6.963, 3.143, 10.822], [5.106, 4.804, 11.088], [7.801, 0.987, 9.773], [7.092, 7.21, 1.358], [0.47, 9.96, 4.003], [1.587, 8.728, 8.186], [4.893, 4.206, 6.626], [7.095, 9.131, 3.082], [4.064, 9.003, 9.14], [9.446, 2.521, 11.279], [11.085, 7.162, 7.367], [0.705, 2.281, 3.999], [9.919, 3.752, 3.77], [6.162, 0.019, 7.864], [8.709, 0.323, 7.342], [1.791, 1.07, 6.112], [3.767, 7.003, 10.794], [2.424, 4.786, 11.111], [7.397, 6.744, 4.005], [0.357, 6.928, 2.122], [0.936, 4.755, 3.41], [2.568, 10.715, 11.109], [9.16, 6.212, 5.901], [0.58, 2.228, 10.62], [1.347, 5.451, 8.813], [2.761, 0.905, 3.617], [8.01, 9.931, 9.052], [5.401, 1.04, 2.685], [8.904, 2.319, 5.706], [9.697, 10.636, 10.943], [0.035, 6.762, 4.792], [0.924, 6.926, 10.946], [6.36, 4.681, 8.726], [1.644, 0.429, 8.684], [4.703, 10.911, 4.713], [11.33, 4.758, 6.626], [5.046, 7.474, 3.079], [6.247, 7.814, 10.298], [0.183, 0.001, 1.236]], "Si": [[3.684, 4.446, 5.6], [3.236, 9.795, 0.837], [4.723, 8.283, 10.422], [3.78, 5.562, 0.113], [7.962, 1.919, 11.08], [1.071, 5.391, 10.436], [0.835, 7.815, 0.863], [9.238, 9.406, 9.955], [7.455, 7.226, 11.205], [8.525, 3.208, 4.415], [4.23, 0.121, 3.339], [7.637, 11.422, 8.509], [1.138, 1.483, 7.58], [1.305, 4.563, 7.438], [8.39, 10.05, 3.326], [0.939, 6.375, 3.518], [10.463, 10.333, 0.911], [3.882, 6.354, 3.187], [6.518, 4.59, 10.328], [7.669, 5.921, 5.367], [9.743, 1.15, 6.437], [0.007, 8.668, 7.788], [10.727, 10.148, 5.058], [6.652, 7.602, 2.866], [5.562, 5.418, 7.518], [10.736, 6.204, 6.132], [11.395, 3.488, 3.166], [2.086, 1.886, 4.758], [10.964, 3.072, 0.013], [7.039, 1.207, 2.577]], "Zn": [[5.532, 11.216, 6.243], [1.237, 0.596, 10.928], [2.6, 10.257, 9.081], [2.991, 7.454, 8.239], [1.149, 11.242, 2.874]]}}, "structure_relaxed_by_dft": {"cubic_cell_side_angstrom": 11.303, "positions_angstrom": {"O": [[7.4, 0.966, 1.025], [10.807, 1.559, 7.315], [10.263, 0.276, 5.103], [10.962, 4.565, 10.682], [4.254, 5.297, 4.305], [6.488, 6.137, 6.537], [2.417, 5.096, 6.292], [8.692, 8.007, 10.737], [1.62, 2.986, 7.706], [10.982, 9.541, 6.507], [4.684, 9.135, 0.237], [4.35, 6.145, 8.09], [7.639, 5.512, 10.672], [7.566, 0.1, 3.634], [3.138, 3.001, 4.882], [2.227, 8.472, 1.173], [11.008, 8.896, 0.65], [3.525, 10.434, 2.165], [7.571, 2.56, 3.106], [2.421, 6.98, 3.695], [7.407, 4.346, 4.851], [9.356, 10.287, 2.162], [9.154, 9.35, 4.561], [10.499, 9.059, 9.053], [11.212, 3.145, 1.587], [3.647, 5.655, 1.728], [6.834, 3.02, 10.848], [5.058, 4.773, 10.999], [7.705, 0.973, 9.624], [7.006, 7.033, 1.335], [0.498, 9.745, 3.961], [1.603, 8.586, 8.072], [4.858, 4.071, 6.541], [7.068, 9.082, 2.88], [4.118, 8.866, 8.927], [9.34, 2.426, 11.203], [10.834, 7.094, 7.39], [0.651, 2.314, 3.989], [9.794, 3.858, 3.689], [6.017, 11.266, 7.805], [8.53, 0.311, 7.163], [1.772, 1.026, 6.025], [3.692, 6.945, 10.647], [2.354, 4.733, 10.994], [7.257, 6.777, 4.017], [0.32, 6.902, 2.135], [0.967, 4.776, 3.425], [2.604, 10.574, 10.908], [9.003, 6.11, 5.856], [0.585, 2.229, 10.448], [1.346, 5.428, 8.691], [2.7, 0.879, 3.548], [7.937, 9.784, 8.928], [5.318, 1.08, 2.685], [8.827, 2.343, 5.582], [9.508, 10.583, 10.88], [0.01, 6.774, 4.816], [0.854, 6.883, 10.815], [6.329, 4.474, 8.658], [1.642, 0.392, 8.578], [4.615, 10.697, 4.64], [11.182, 4.704, 6.555], [4.962, 7.501, 3.006], [6.223, 7.603, 10.121], [0.274, 0.083, 1.19]], "Si": [[3.671, 4.387, 5.506], [3.257, 9.66, 0.77], [4.726, 8.151, 10.233], [3.711, 5.514, 0.117], [7.868, 1.804, 10.993], [1.015, 5.353, 10.303], [0.796, 7.768, 0.862], [9.148, 9.324, 9.889], [7.423, 7.062, 11.068], [8.422, 3.238, 4.305], [4.17, 0.11, 3.292], [7.521, 11.263, 8.381], [1.117, 1.445, 7.484], [1.298, 4.513, 7.336], [8.309, 9.99, 3.336], [0.92, 6.394, 3.541], [10.366, 10.337, 0.931], [3.823, 6.366, 3.166], [6.466, 4.455, 10.267], [7.51, 5.874, 5.324], [9.611, 1.135, 6.305], [0.011, 8.583, 7.752], [10.621, 9.991, 5.001], [6.57, 7.562, 2.798], [5.501, 5.247, 7.494], [10.564, 6.155, 6.118], [11.279, 3.532, 3.133], [2.038, 1.867, 4.681], [10.836, 3.042, 11.302], [6.955, 1.176, 2.571]], "Zn": [[5.438, 11.002, 6.169], [1.311, 0.614, 10.727], [2.648, 10.108, 8.91], [2.945, 7.275, 8.148], [1.207, 10.984, 2.805]]}}, "run_times": ["melt and quench on the learned potential PET-MAD-S 1.6 (with VASP's single points, to correct its pressure), 6 runs (98 to 101 atoms): 5,287 to 8,634 s each on 4 vCPUs (AMD EPYC).", "r²SCAN+rVV10 relaxation in VASP, 6 runs (98 to 101 atoms): 693 to 1,423 s each on 16 vCPUs (AMD EPYC, Intel Xeon).", "r²SCAN response to a field in VASP, 4 runs (98 to 101 atoms): 728 to 2,070 s each on 16 vCPUs (AMD EPYC, Intel Xeon).", "r²SCAN+rVV10 force constants in VASP, 4 runs (98 to 101 atoms): 816 to 1,805 s each on 16 vCPUs (AMD EPYC, Intel Xeon).", "r²SCAN+rVV10 elastic constants in VASP, 6 runs (98 to 101 atoms): 1,577 to 5,085 s each on 16 vCPUs (AMD EPYC, Intel Xeon).", "HSE06 levels in VASP, 4 runs (98 to 101 atoms): 142 to 224 s each on 16 vCPUs (AMD EPYC, Intel Xeon).", "r²SCAN optical spectrum in VASP, 4 runs (98 to 101 atoms): 376 to 846 s each on 16 vCPUs (AMD EPYC, Intel Xeon).", "r²SCAN response to a field in VASP (again, by damped steps, as the Born charges had missed their sum rule), 2 runs (100 to 101 atoms): 2,681 to 3,286 s each on 16 vCPUs (AMD EPYC)."]}